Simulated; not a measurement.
{"formula": "Pd2Zn2In", "space_group": "P4/mbm", "property": "electric field gradients and quadrupole couplings", "method": {"name": "r²SCAN", "program": "our DFT code", "known_error": "In our tests on 74 crystals, 83 quadrupole couplings of various elements lay typically 10% from the measured ones, and within 25% four times in five, though small ones can be far off."}, "notes": ["The gradients are for atoms at rest. Vzz is the tensor's principal value of largest size. A coupling is the size of eQVzz/h, for the isotope's tabulated quadrupole moment Q (Stone, IAEA, INDC(NDS)-0833, 2021).", "Spin–orbit coupling is left out, which can move the gradients at and beside In. In our tests it moved some heavy elements' by next to nothing, and Bi's in Bi₂Se₃ by over half.", "The gradient at Pd is what is left of large parts that cancel. In our repeats of gradients over 0.3 × 10²¹ V/m² that passed our other checks, our DFT code's and VASP's sizes differed by over a quarter at 3 of 36 sites of Pd and 12 of 55 of Pt."], "caution": "Some of these results are doubtful; see the notes after them.", "structure": {"cell": {"a": 7.247, "c": 2.976}, "sites": [["Pd", "4g", 0.1701, 0.6701, 0], ["Zn", "4h", 0.3754, 0.8754, 0.5], ["In", "2b", 0, 0, 0.5]], "relaxed_in": "r²SCAN", "starting_structure": "a calculated one from the Alexandria database"}, "values": {"sites": {"Pd": {"Vzz_1e21_V_per_m2": -5.9, "asymmetry": 0.36, "isotope": "105Pd", "quadrupole_coupling_size_MHz": 94.1, "highest_NQR_line_MHz": 27.5}, "Zn": {"Vzz_1e21_V_per_m2": -3.29, "asymmetry": 0.16, "isotope": "67Zn", "quadrupole_coupling_size_MHz": 9.7, "highest_NQR_line_MHz": 2.89}, "In": {"Vzz_1e21_V_per_m2": 1.75, "asymmetry": 0.0, "Vzz_axis": "along c (towards a neighbouring In)", "isotope": "115In", "quadrupole_coupling_size_MHz": 32.6, "highest_NQR_line_MHz": 5.44}}}, "ground_state": {"method": "r²SCAN", "program": "our DFT code", "energy_above_hull_meV_per_atom": 90, "magnetic_order": "none"}, "notes_on_the_results": {"notes": ["By Löwdin's projections, In's p orbital along the axis of Vzz holds 0.77 electrons, and the two across it 0.94 each on average. These counts move charge from anions to cations, so they compare only between sites with like neighbours, and to about 0.03 electron. In our tests an imbalance of under 0.2 electron followed the gradient poorly.", "At Pd and Zn, a coarser mesh of k-points may change the gradient by up to a quarter, or by 0.04 × 10²¹ V/m² where it is small."]}, "run_times": {"this_property": ["Our DFT code, r²SCAN single point with electric field gradients (10 atoms, 2,432 k-points): 24 s on 16 vCPUs (Intel Xeon).", "Our DFT code, r²SCAN single point with electric field gradients (10 atoms, 1,176 k-points): 49 s on 4 vCPUs (Intel Xeon).", "Our DFT code, r²SCAN single point (10 atoms, 550 k-points): 42 s on 4 vCPUs (Intel Xeon).", "Together these used 12 vCPU-minutes."]}}